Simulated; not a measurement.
{"formula": "Ba2YCu3O7", "space_group": "Pmmm", "property": "sound speeds, the Debye temperature, and rough estimates of the thermal conductivity", "method": {"name": "Christoffel's equation for sound, starting from the crystal as relaxed in r²SCAN+rVV10", "program": "dft", "run_in": "r²SCAN+rVV10", "by_quantity": ["Debye temperature, longitudinal speed of sound, transverse speed of sound: r²SCAN+rVV10, from the elastic constants"], "in_general": "The elastic constants, from strained cells in the ground state's own method, give the speeds and the Debye temperature. Cahill's model gives the conductivity of a glass, and Slack's formula a rough one for the crystal, with no scattering calculated and the anharmonicity guessed from Poisson's ratio. In our test on 51 measured crystals, with r²SCAN's elastic constants, Slack's was typically off by a factor of 2.6, either way. The ground state's own program gives the stresses. Our own scripts fit the elastic constants to them, and apply the published formulas.", "caveats": ["The ground state's runs didn't search the filling of the open d or f shell, so a state of lower energy, perhaps with a gap, may have been missed."]}, "structure": {"cell": {"a": 3.809, "b": 3.859, "c": 11.55}, "sites": [["Ba", "2q", 0, 0, 0.3179], ["Y", "1a", 0, 0, 0], ["Cu", "1h", 0.5, 0.5, 0.5], ["Cu", "2t", 0.5, 0.5, 0.1461], ["O", "1d", 0.5, 0, 0.5], ["O", "2r", 0, 0.5, 0.1227], ["O", "2s", 0.5, 0, 0.1229], ["O", "2t", 0.5, 0.5, 0.3401]], "relaxed_in": "r²SCAN+rVV10", "starting_structure": "a measured one from the Crystallography Open Database"}, "values": {"longitudinal_sound_speed_of_a_polycrystal_in_km/s": 5.88, "shear_sound_speed_of_a_polycrystal_in_km/s": 3.24, "Debye_mean_of_the_sound_speeds_in_km/s": 3.58, "highest_sound_speed_in_any_direction_in_km/s": 6.77, "lowest_sound_speed_in_any_direction_in_km/s": 2.77, "acoustic_impedance_of_a_polycrystal_in_MRayl": 38.3, "Debye_temperature_from_the_elastic_constants_in_K": 452, "least_lattice_thermal_conductivity_at_300_K_by_Cahill's_model_in_W/(m_K)": 1.07, "lattice_thermal_conductivity_at_300_K_by_Slack's_formula_in_W/(m_K)": null}, "notes_on_the_results": {"notes": ["Sound, from the elastic constants by the DFT code's r²SCAN+rVV10: in a polycrystal 5.88 km/s lengthwise and 3.24 in shear, from a bulk modulus of 134 GPa, a shear modulus of 68.5 GPa and a density of 6.52 g/cm³. Its acoustic impedance is 38.3 MRayl.", "The three waves' speeds in km/s are 6.16, 3.92 and 2.77 along a; 6.52, 3.92 and 3.05 along b; 5.25, 3.05 and 2.77 along c. Over all directions they range from 2.77 to 6.77.", "Debye temperature: 452 K, from a mean speed of 3.58 km/s, which is over the single crystal's directions and weights the slowest waves most.", "Cahill's model gives 1.07 W/(m K) at 300 K for the conductivity that its lattice would have as a glass, which is roughly the least that it could have.", "In r²SCAN+rVV10 it is a metal, whose electrons carry and scatter heat, so Slack's estimate is left out."]}, "run_times": {"this_calculation": ["r²SCAN+rVV10 relaxation in a fixed cell for the elastic constants, 7 runs (26 atoms, 10×10×10 k-mesh, spin-polarised): from 22 min (5 steps) to 63 min (7 steps) on 16 vCPUs, summing to 4.6 h."]}}